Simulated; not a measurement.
{"formula": "BaLaFeO4", "space_group": "Pnma", "property": "refractive index and optical absorption", "method": {"name": "r²SCAN+U by independent particles, moved to HSE06's gap, without excitons, local fields, phonons or spin–orbit coupling", "program": "dft", "known_error": "We have no test on magnets, and in our tests on 54 other crystals with direct gaps over 1.2 eV, it missed the refractive index measured below the gap by 3% on average."}, "notes": ["In a magnet one shift for all transitions is crude, and those within an ion's own shell, which colour many such crystals, are missing. r²SCAN+U misplaces the f levels of La, so the transitions from or to them are unreliable.", "The onsets share the error of HSE06's gap. In our tests on 44 magnetic insulators of 3d metals, HSE06 missed the measured gap, mostly an edge of absorption, by 0.7 eV on average, and was usually too wide.", "Coordinates of k are in the reciprocal axes of the conventional cell.", "The remaining notes are on the crystal's structure and ground state.", "In our tests on oxides, the gap in r²SCAN with a U missed measured ones by 0.5 eV on average, and was about as often too wide as too narrow.", "r²SCAN+U can choose the wrong magnetic order, or give one to a crystal that really has none."], "values": {"refractive_index_at_long_wavelengths": 2.08, "electronic_permittivity": 4.33, "refractive_index_at_589_nm": 2.14, "refractive_index_at_589_nm_by_polarisation": {"along a": 2.12, "along b": 2.14, "along c": 2.16}, "birefringence_at_long_wavelengths": 0.026, "birefringence_at_589_nm": 0.034, "abbe_number": 23, "onset_of_direct_absorption_at_1_per_μm_eV": 3.64, "onset_above_band_gap_eV": 0.11, "onset_of_direct_absorption_at_10_per_μm_eV": 4.49, "direct_absorption_at_589_nm_per_μm": 0, "efficiency_of_an_ideal_solar_cell_0.5_μm_thick_by_direct_absorption_percent": 0.7}, "structure": {"cell": {"a": 7.045, "b": 5.817, "c": 10.254}, "sites": [["Ba", "4c", 0.1713, 0.25, 0.4216], ["La", "4c", 0.002, 0.25, 0.7927], ["Fe", "4c", 0.1875, 0.25, 0.0744], ["O", "4a", 0, 0, 0], ["O", "4c", 0.3514, 0.25, 0.9303], ["O", "8d", 0.2235, 0.5135, 0.6929]], "relaxed_in": "r²SCAN+U (U = 2.5 eV on Fe)", "starting_structure": "a guess, made by putting other elements into another crystal's structure, and relaxing or resizing it with learned potentials"}, "ground_state": {"method": "r²SCAN+U", "program": "dft", "energy_above_hull_meV_per_atom": 2, "magnetic_order": "antiferromagnetic"}, "notes_on_the_results": {"notes": ["Every transition is moved up by 1.00 eV, which makes the least direct gap 3.59 eV, as in HSE06. The band gap in HSE06 is 3.53 eV, and without phonons nothing is absorbed between the two.", "The transition across r²SCAN+U's least direct gap, at the zone-boundary point k = (0, 0, 0.5), is forbidden or nearly so: its Kane energy 2|p|²/m is under 0.01 eV. The first transition at that point whose mean Kane energy is 1 eV or more lies 1.88 eV higher.", "The polarisations' onsets lie close together: their spread, from where one reaches 1 per μm to where all do, is 0.06 eV.", "Up to 11 eV, the mean ε₂, smoothed by 0.1 eV, has peaks of 3.8 at 5.0 eV and 5.1 at 9.4 eV.", "The remaining notes are on the crystal's structure and ground state.", "The crystal's relaxation began in space group P2_12_12_1 with 28 atoms in the primitive cell, and ended within 0.03 Å of the higher symmetry of space group Pnma."]}, "run_times": {"this_property": ["HSE06 single point with band energies (28 atoms, 18 k-points, bands at 6 k-points, spin-polarised): 1.7 min on 16 vCPUs (AMD EPYC).", "r²SCAN+U single point with independent-particle optics (28 atoms, 96 k-points, 48-point k-mesh for the optics, 298 bands, k·p interpolation between the k-points, spin-polarised): 3.2 min on 16 vCPUs (AMD EPYC).", "r²SCAN+U single point with independent-particle optics (28 atoms, 96 k-points, 1 k-point for the optics, 133 empty bands, spin-polarised): 2.4 min on 16 vCPUs (AMD EPYC).", "Together these used 1.9 vCPU-hours."]}}